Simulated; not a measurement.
{"film": "amorphous In–Zn oxide (In:Zn = 2:1)", "defect": "one added H", "series": "Added H atoms in amorphous In–Zn oxide (In:Zn = 2:1), from site to site", "method": "Plane-wave PAW DFT in our DFT code, at the one k-point (¼, ¼, ¼) and at the film's own fixed lattice. r²SCAN found the structures, with the middle of a smooth cutoff at 330 eV in the searches and then at 540 eV. HSE06, DD-PBE0 and HISS are single points at those structures, at 510 eV. DD-PBE0 has 1/ε∞ = 0.246 of exact exchange, by the film's calculated ε∞, and HISS is a double range-separated hybrid. An even number of electrons was relaxed without spin, and then tested for a lower magnetic state in r²SCAN, but in the hybrids only at saddles with a narrow gap. \"HSE06, relaxed\" is no single point, but has each structure converged again in HSE06. At each charge DFT relaxed starting structures about the site, and for a full shell that stayed there a learned potential proposed more. The lowest form at the site was taken, which needn't be the lowest in the cell. Where hops were searched, it then settled, step by step, into any lower minimum that it reaches with its electrons kept, either over less than 0.2 eV or, if that minimum is no hop away, by a way no higher than its lowest hop. Values are for the settled form unless they say otherwise. H was searched throughout one sphere, of radius 3.5 Å about an O, so its forms lie at different places. At +1 it's a hydroxyl. At −1 it was searched as H⁻ on metal, and separately as a hydroxyl beside two electrons that metals trap within 4.2 Å of the H, and a level takes the lower of those in each method unless it says otherwise. That second search mostly began by drawing two metals together as the O between them made way. It had no learned potential, hops or settling, so how fast its form arises is unknown, and charge 0 wasn't started from it. A hop moves an O or H by over 1.5 Å to another site, or changes what an H is bonded to. It keeps any trapped electrons at every minimum and saddle on its way, and in r²SCAN has a barrier back of at least 0.15 eV. Its barrier is r²SCAN's highest saddle over the start, with no zero-point energy or correction for images. Where it has several, those within 0.1 eV of that one were tested too, and some lower ones, as where its prefactor is large. Its rate adds the waiting time over any of them that lengthens the wait by a quarter or more in some method. An untested one may still be the slowest. A rate is along that one way, and counts no time in any minimum but the start. A hop's end may fall further. A single hop may be undone, so these aren't the activation energies of diffusion. Climbing-image nudged elastic bands (NEBs) ran towards the likeliest neighbouring minima. A saddle was sought at each hump, and any that converged was relaxed down both sides, until saddles, or NEBs with no hump, joined the two ends, or a few rounds had run. The lowest hops found are given, with each sort of end in turn. Rates are from harmonic transition-state theory with quantum modes and no thermal expansion, times Skodje and Truhlar's tunnelling factor for a parabolic barrier. A prefactor is one saddle's rate divided by exp(−barrier/kT), so it includes the zero-point energy, which the barrier leaves out. Every method's rate has r²SCAN's prefactor, in which any other mode within 15 cm⁻¹ of zero counts as 15. The modes are the whole cell's, at the lower cutoff. Structures and charges are r²SCAN's. In, Ga and Zn count as bonded to O within 2.65, 2.35 and 2.5 Å, and to H within 2.45, 2.2 and 2.25. A bond to O is broken or made if it passes that by 0.15 Å on both sides. Coordinates are in Å from the O, the vacant site, the H or the middle of two H.", "film's_making": "The film is modelled by 8 cubic, periodic and stoichiometric cells of 168 atoms, with no surface and no hydrogen of their own. A learned potential cooled each from a melt, at 30 K/ps from 1,900 to 700 K, at no pressure. Most compositions were cooled more slowly, but those like this one then tend to crystallise. r²SCAN relaxed the cells to zero pressure, though a cube keeps a shear stress of about 1 GPa, and aged them: it put a vacancy (neutral, and +2) or a proton at each O, or a hydride beside each metal atom, relaxed, undid that and relaxed again, and kept any form that was over 0.04 eV lower with no O–O or metal–metal bond. A wider search can still find lower ones. A sputtered or ALD film isn't made so, and its structure may differ.", "known_errors": "At 34 sites r²SCAN's search was repeated with twice the effort and another seed. Of their 50 lowest barriers, 37 stayed within 0.05 eV. The rest moved by a median of 24%, and three several-fold, mostly as the defect began in another form. At the full cutoff and with opposite finite differences, 12 hops' r²SCAN prefactors moved by 0.08 of a decade (root mean square; 20%), but the harmonic approximation itself wasn't tested. Converged again in cells eight times as large, in r²SCAN at the lower cutoff, 61 barriers moved by 0.10 eV (root mean square; 12% of their mean), and most where the defect rearranges the film widely. Nine more had saddles whose filled level lay over r²SCAN's conduction edge or within 0.3 eV of it, and at least four of those ionised. Even with their electrons kept at the defect, the nine fell by 25% on average (17% in HSE06 at those structures), and two by over 75%. At the same structures, 31 r²SCAN barriers differed in VASP by 0.05 eV (root mean square; 6%). Against the RPA at the same structures, 36 barriers of defects with H were on average 12% lower in r²SCAN, and 7 to 8% in HSE06 and DD-PBE0, while HISS's scattered by 12%. For 24 of bare vacancies, the root mean square difference was 5% in HSE06 and DD-PBE0, 10% in r²SCAN and 14% in HISS. ", "lab_check": "We found no measurement of single hops in a film, or of H⁻'s, so only H⁺'s long-range diffusion was tested. For H⁺ in crystalline In₂O₃, HSE06's diffusivity at 450 °C was 6 times the measured one, within our bar of 30 times, but its activation energy was 44% (0.21 eV) too high, which misses our bar of 25%. In amorphous InGaZnO₄, HSE06's diffusivity (a geometric mean of eight cells) was off from four measured ones by a factor of 12 (from the logarithms' root mean square), within the bar of 30, being about 12 times too low at 100 °C and 19 times too high at 400. Its activation energy was 54% (0.44 eV) over the slope through those four, which misses the bar of 25%, and the other methods' were 46 to 68% over. The search was widened after the first comparison, in which HSE06 had a factor of 14 and 61%. The four are from one study, by way of a later paper's figure, of films rich in H whose ratio we took to be 1:1:1, and don't lie on one line: deuterium's slope up to 200 °C is 0.89 eV, and H's from 300 °C is 1.29. In crystalline ZnO, where we set no bar as measured slopes disagree, HSE06's diffusivity at 300 °C was about 85 times two measured ones, which traps may lower. Models of films' anneals and transistors' drift that were built on like calculations have missed their tests against measurements.", "cell": {"atoms": "In48 Zn24 O96", "side_Å": 13.02, "film's_density_g/cm³": 6.48}, "site": "cell 4, site 160, an O that was chosen at random, apart from its cell's others", "charges": [{"charge": "+1", "start": {"hydrogen_is": "a hydroxyl", "hydrogen": [{"nearest_O_Å": 0.979, "next_O_Å": 1.9, "between_those_O_Å": 2.87, "nearest_O's_metals": "Zn at 1.96 Å (4 O), In at 2.18 Å (6 O)", "Bader_charge_e": 0.58}]}, "search": "18 relaxations at neighbouring places, 22 NEBs and 24 saddles", "hops": [{"hop": "the proton moves to another O", "saddles_on_the_way": 3, "H_moves_Å": [2.85], "film's_change": {"furthest_move": "Zn by 1.04 Å", "move_over_0.5_Å": "2 Zn, 1 O and 1 In", "bonds_broken": "3 Zn–O", "bonds_made": "1 In–O and 2 Zn–O"}, "saddle": {"its_unstable_mode_moves_most": "H", "hydrogen": [{"nearest_O_Å": 1.204, "next_O_Å": 1.3, "between_those_O_Å": 2.47, "nearest_O's_metals": "In at 2.16 Å (5 O), In at 2.25 Å (5 O), In at 2.47 Å (6 O), In at 2.61 Å (5 O)", "Bader_charge_e": 0.6}], "atoms_within_3.5_Å_of_the_moving_H_xyz": "H 0.00 0.00 0.00; O -0.62 -0.98 0.34; O 0.41 1.01 -0.70; In -1.73 0.42 -1.37; O 1.61 -0.95 2.13; Zn 2.55 0.69 -1.06; O -2.65 1.02 0.49; In -0.19 -2.72 -1.02; O -0.87 -1.16 -2.53; In 1.52 1.16 2.22; In -2.28 -0.72 1.70; O -0.18 2.41 1.96; Zn 0.15 2.98 -0.93; In 0.28 -2.49 2.27; O 3.19 0.89 0.89", "imaginary_wavenumber_cm⁻¹": 1144}, "end": {"hydrogen_is": "a hydroxyl", "hydrogen": [{"nearest_O_Å": 0.986, "next_O_Å": 1.83, "between_those_O_Å": 2.66, "nearest_O's_metals": "In at 2.19 Å (5 O), In at 2.31 Å (5 O), In at 2.36 Å (6 O), In at 2.65 Å (5 O)", "Bader_charge_e": 0.61}]}, "end_over_the_start_eV": {"r²SCAN": 0.62, "HSE06": 0.65, "DD-PBE0": 0.65, "HISS": 0.72, "HSE06, relaxed": 0.65}, "barrier_eV": {"r²SCAN": 0.92, "HSE06": 0.99, "DD-PBE0": 0.99, "HISS": 1.15, "HSE06, relaxed": 1.0}, "barrier's_range_across_methods": {"eV": 0.23, "percent_of_their_mean": 23}, "zero-point_change_eV": -0.17, "rates": {"100 °C": {"prefactor_THz": 17000.0, "log10_of_the_rate_per_second": {"r²SCAN": 3.9, "HSE06": 2.8, "DD-PBE0": 2.9, "HISS": 0.8, "HSE06, relaxed": 2.7}, "range_in_decades": 3.1, "H's_rate_over_D's": 5.4}, "250 °C": {"prefactor_THz": 3600.0, "log10_of_the_rate_per_second": {"r²SCAN": 6.7, "HSE06": 6.0, "DD-PBE0": 6.0, "HISS": 4.5, "HSE06, relaxed": 5.9}, "range_in_decades": 2.2, "H's_rate_over_D's": 3.3}, "400 °C": {"prefactor_THz": 1700.0, "log10_of_the_rate_per_second": {"r²SCAN": 8.4, "HSE06": 7.8, "DD-PBE0": 7.8, "HISS": 6.6, "HSE06, relaxed": 7.7}, "range_in_decades": 1.7, "H's_rate_over_D's": 2.5}}, "notes": ["Its prefactor is unusually large, as the modes are much softer at the saddle. The harmonic rate may be too high, or another of its saddles may limit it."]}, {"hop": "the proton moves to another O", "saddles_on_the_way": 1, "H_moves_Å": [1.35], "film's_change": {"furthest_move": "O by 1.18 Å", "move_over_0.5_Å": "2 O and 1 In", "bonds_broken": "1 In–O and 1 Zn–O", "bonds_made": "1 In–O and 1 Zn–O"}, "saddle": {"its_unstable_mode_moves_most": "H", "hydrogen": [{"nearest_O_Å": 1.18, "next_O_Å": 1.29, "between_those_O_Å": 2.41, "nearest_O's_metals": "Zn at 1.92 Å (4 O), In at 2.15 Å (5 O), In at 2.17 Å (6 O)", "Bader_charge_e": 0.61}], "atoms_within_3.5_Å_of_the_moving_H_xyz": "H 0.00 0.00 0.00; O -0.43 -0.94 -0.57; O -0.10 1.10 0.66; In -2.15 0.09 0.27; Zn -0.05 -0.50 -2.40; O 1.86 0.00 -1.82; Zn 2.67 0.48 -0.15; O -1.79 -1.60 1.68; In 0.72 1.07 2.70; Zn -0.52 2.96 0.10; In -0.63 -2.97 0.14; O -2.56 1.33 -1.33; O 0.84 -0.98 3.05; O 2.74 0.72 1.92", "imaginary_wavenumber_cm⁻¹": 972}, "end": {"hydrogen_is": "a hydroxyl", "hydrogen": [{"nearest_O_Å": 0.984, "next_O_Å": 1.95, "between_those_O_Å": 2.68, "nearest_O's_metals": "Zn at 1.96 Å (4 O), In at 2.18 Å (5 O), In at 2.21 Å (6 O)", "Bader_charge_e": 0.6}]}, "end_over_the_start_eV": {"r²SCAN": 1.03, "HSE06": 1.05, "DD-PBE0": 1.05, "HISS": 1.07}, "barrier_eV": {"r²SCAN": 1.19, "HSE06": 1.23, "DD-PBE0": 1.23, "HISS": 1.3, "HSE06, relaxed": 1.22}, "barrier's_range_across_methods": {"eV": 0.11, "percent_of_their_mean": 9}, "zero-point_change_eV": -0.11, "rates": {"100 °C": {"prefactor_THz": 330.0, "log10_of_the_rate_per_second": {"r²SCAN": -1.5, "HSE06": -2.0, "DD-PBE0": -2.1, "HISS": -3.1, "HSE06, relaxed": -1.9}, "range_in_decades": 1.6, "H's_rate_over_D's": 3.7}, "250 °C": {"prefactor_THz": 120.0, "log10_of_the_rate_per_second": {"r²SCAN": 2.6, "HSE06": 2.3, "DD-PBE0": 2.2, "HISS": 1.5, "HSE06, relaxed": 2.4}, "range_in_decades": 1.1, "H's_rate_over_D's": 2.7}, "400 °C": {"prefactor_THz": 68.0, "log10_of_the_rate_per_second": {"r²SCAN": 4.9, "HSE06": 4.7, "DD-PBE0": 4.6, "HISS": 4.1, "HSE06, relaxed": 4.7}, "range_in_decades": 0.9, "H's_rate_over_D's": 2.2}}, "notes": ["At the end, relaxing in HSE06 led to another structure, with a move of 1.3 Å, so that has no value."]}, {"hop": "the proton moves to another O", "saddles_on_the_way": 1, "at_the_highest": "H turns on its O", "H_moves_Å": [3.4], "film's_change": {"furthest_move": "Zn by 1.19 Å", "move_over_0.5_Å": "1 Zn, 1 O and 1 In", "bonds_broken": "2 Zn–O", "bonds_made": "2 In–O and 1 Zn–O"}, "saddle": {"its_unstable_mode_moves_most": "H", "hydrogen": [{"nearest_O_Å": 0.969, "next_O_Å": 2.35, "between_those_O_Å": 2.78, "nearest_O's_metals": "In at 2.25 Å (5 O), In at 2.28 Å (5 O), In at 2.40 Å (6 O)", "Bader_charge_e": 0.53}], "atoms_within_3.5_Å_of_the_moving_H_xyz": "H 0.00 0.00 0.00; O 0.41 0.15 0.86; Zn 0.81 -0.08 -1.85; O 0.99 -1.94 -0.88; O 1.09 1.72 -1.30; O -2.34 0.60 -0.32; In -1.67 0.42 1.74; In 0.61 -2.07 1.21; In 0.59 2.53 0.59; O -1.26 -1.58 2.09; O -0.55 -0.67 -2.95; O -0.46 2.09 2.38; O 3.50 0.03 0.09", "imaginary_wavenumber_cm⁻¹": 120}, "end": {"hydrogen_is": "a hydroxyl", "hydrogen": [{"nearest_O_Å": 0.971, "next_O_Å": 2.16, "between_those_O_Å": 2.76, "nearest_O's_metals": "In at 2.27 Å (5 O), In at 2.40 Å (6 O), In at 2.51 Å (5 O), In at 2.52 Å (6 O)", "Bader_charge_e": 0.57}]}, "end_over_the_start_eV": {"r²SCAN": 0.82, "HSE06": 0.85, "DD-PBE0": 0.84, "HISS": 0.81, "HSE06, relaxed": 0.85}, "barrier_eV": {"r²SCAN": 1.28, "HSE06": 1.31, "DD-PBE0": 1.31, "HISS": 1.29, "HSE06, relaxed": 1.32}, "barrier's_range_across_methods": {"eV": 0.03, "percent_of_their_mean": 3}, "zero-point_change_eV": 0.02, "rates": {"100 °C": {"prefactor_THz": 0.71, "log10_of_the_rate_per_second": {"r²SCAN": -5.5, "HSE06": -5.9, "DD-PBE0": -5.9, "HISS": -5.6, "HSE06, relaxed": -5.9}, "range_in_decades": 0.5, "H's_rate_over_D's": 1.1}, "250 °C": {"prefactor_THz": 0.78, "log10_of_the_rate_per_second": {"r²SCAN": -0.5, "HSE06": -0.8, "DD-PBE0": -0.8, "HISS": -0.6, "HSE06, relaxed": -0.8}, "range_in_decades": 0.3, "H's_rate_over_D's": 1.0}, "400 °C": {"prefactor_THz": 0.82, "log10_of_the_rate_per_second": {"r²SCAN": 2.3, "HSE06": 2.1, "DD-PBE0": 2.1, "HISS": 2.2, "HSE06, relaxed": 2.1}, "range_in_decades": 0.3, "H's_rate_over_D's": 1.0}}}]}, {"charge": "−1", "start": {"hydrogen_is": "H on metal", "hydrogen": [{"nearest_O_Å": 2.583, "its_metals": "In at 1.99 Å (5 O), In at 2.06 Å (5 O)", "Bader_charge_e": -0.48}]}, "search": "22 relaxations at neighbouring places, 13 NEBs and 21 saddles", "ionising": "It can give electrons to the conduction band, as it becomes a hydroxyl. In r²SCAN the lowest such way found has its top 1.45 eV over the start. That is only an upper bound, and has no rate, since the band lies well over its true edge at this k-point.", "hops": [{"hop": "H moves among the metals", "saddles_on_the_way": 1, "H_moves_Å": [3.68], "film's_change": {"furthest_move": "Zn by 0.80 Å", "move_over_0.5_Å": "1 Zn and 2 O", "bonds_broken": "1 In–O and 2 Zn–O", "bonds_made": "1 In–O and 1 Zn–O"}, "saddle": {"its_unstable_mode_moves_most": "H", "hydrogen": [{"nearest_O_Å": 2.421, "its_metals": "In at 1.78 Å (4 O)", "Bader_charge_e": -0.37}], "atoms_within_3.5_Å_of_the_moving_H_xyz": "H 0.00 0.00 0.00; In -0.05 1.46 1.02; Zn -0.97 -1.66 1.41; O -0.33 -2.36 -0.43; O -0.32 -0.14 2.45; O 0.44 2.36 -0.92; O -2.07 0.18 -1.87; O 1.07 -0.22 -2.64; In -0.47 1.41 -2.61; In -0.08 -2.04 -2.53; Zn 1.60 -0.87 2.72; O 0.70 -2.54 2.20; O 1.67 2.12 2.15; O -1.83 2.27 1.87", "imaginary_wavenumber_cm⁻¹": 196}, "end": {"hydrogen_is": "H on metal", "hydrogen": [{"nearest_O_Å": 2.591, "its_metals": "Zn at 1.75 Å (3 O), In at 1.98 Å (4 O)", "Bader_charge_e": -0.46}]}, "end_over_the_start_eV": {"r²SCAN": 0.75, "HSE06": 0.64, "DD-PBE0": 0.65, "HISS": 0.49, "HSE06, relaxed": 0.63}, "barrier_eV": {"r²SCAN": 1.12, "HSE06": 0.99, "DD-PBE0": 0.99, "HISS": 0.89, "HSE06, relaxed": 0.98}, "barrier's_range_across_methods": {"eV": 0.23, "percent_of_their_mean": 23}, "zero-point_change_eV": 0.03, "rates": {"100 °C": {"prefactor_THz": 8.9, "log10_of_the_rate_per_second": {"r²SCAN": -2.1, "HSE06": -0.4, "DD-PBE0": -0.5, "HISS": 1.0, "HSE06, relaxed": -0.2}, "range_in_decades": 3.1, "H's_rate_over_D's": 1.1}, "250 °C": {"prefactor_THz": 12.0, "log10_of_the_rate_per_second": {"r²SCAN": 2.3, "HSE06": 3.6, "DD-PBE0": 3.5, "HISS": 4.5, "HSE06, relaxed": 3.7}, "range_in_decades": 2.2, "H's_rate_over_D's": 1.2}, "400 °C": {"prefactor_THz": 14.0, "log10_of_the_rate_per_second": {"r²SCAN": 4.8, "HSE06": 5.8, "DD-PBE0": 5.7, "HISS": 6.5, "HSE06, relaxed": 5.9}, "range_in_decades": 1.7, "H's_rate_over_D's": 1.2}}}]}], "note_on_the_runs": "A run of rough relaxations has up to four, with the time of all and the steps of the longest.", "run_times": ["rough r²SCAN relaxations of a search, in our DFT code, 5 runs (169 atoms): 202 to 414 s each on 4 vCPUs (AMD EPYC).", "rough r²SCAN bands, with their saddles and descents, in our DFT code, 35 runs (169 atoms): 146 to 1,654 s each on 8 vCPUs (AMD EPYC, Intel Xeon).", "r²SCAN saddle search and single point, in our DFT code, 5 runs (169 atoms): 195 to 911 s each on 8 vCPUs (AMD EPYC).", "single points in HSE06, DD-PBE0, HISS, with the search for lower states, in our DFT code, 7 runs (169 atoms): 37 to 53 s each on one H200.", "HSE06 saddle search and single point, in our DFT code, 4 runs (169 atoms): 28 to 30 s each on one H200.", "r²SCAN relaxation and single point, in our DFT code, 4 runs (169 atoms): 152 to 294 s each on 8 vCPUs (AMD EPYC, Intel Xeon).", "HSE06 relaxation and single point, in our DFT code, 4 runs (169 atoms): 19 to 31 s each on one H200.", "the whole cell's rough r²SCAN force constants, by finite differences, in our DFT code, 5 runs (169 atoms): 174 to 199 s each on one H200.", "single points in HSE06, DD-PBE0, HISS, with the search for lower states, in our DFT code (169 atoms): 44 s on one H100.", "rough r²SCAN relaxations of a search, in our DFT code, 6 runs (169 atoms): 114 to 422 s each on 8 vCPUs (AMD EPYC).", "the whole cell's rough r²SCAN force constants, by finite differences, in our DFT code (169 atoms): 213 s on one H100."]}